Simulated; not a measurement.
{"material": "amorphous SiO₂/largely crystalline HfO₂ with an oxide layer of 50% Nb and 50% Zr, at 10.9×10¹⁴ cations/cm²", "family": "thinner and thicker dipole layers between amorphous silica and largely crystalline hafnia", "design": {"dopant": "Zr", "codopant": "Nb", "share": 50, "cations": 12}, "added_cations_1e14_per_cm2": {"Nb": 5.44, "Zr": 5.44}, "method": "Learned potentials made this structure. NEP89 quenched the two films, and PET-MAD relaxed them, and then, with every mass set to 25 u, melted the middle of the stack at 5000 K, held it at 3200 K for 4.5 ps, cooled it to 1400 K in 9 ps and then to 100 K, and relaxed it. r²SCAN at 500 eV (PAW, Γ point, dipole correction) then relaxed it for up to 12 steps, towards 0.12 eV/Å. Atoms tagged 0 stayed where the potentials put them, and those tagged 2 moved as one body. The undoped stacks' and crystalline oxides' values were calculated beforehand in the DFT code, with the same PAW files. A threshold shift is the vacuum step of a blank, which is the same stack with a layer of HfO₂, less this stack's. The blank's layer has as many cations as this one. What HSE06 adds to the blank is taken from a blank with eight. No cell was tested for whether bonds still join the silica to the hafnia.", "check_against_measurements": "At this dose the method failed its check. With La, Al and Y, mean shifts from the blank were 0.37 V off, where predicting no shift gives 0.29, though the three came out in the measured order. From the stack with no layer, which wasn't the check's zero, they were 0.20 V off. The measured values were interpolated or scaled from other doses, and the other elements and quantities are unchecked at this one. No measured shift was compared for Nb. No measured shift was compared for Zr.", "limits": "There is no silicon channel, gate metal or fixed charge, and the layer was put at the interface by hand. The potentials have no explicit long-range electrostatics. PET-MAD's energies favour large dipoles more than r²SCAN's do, so it probably exaggerates differences between layers. The slab's free faces can set its gap. The melt's height is fixed by an assumed volume for each oxide, which the added thickness mostly repeats.", "note": "This is one small glass. Its step scatters from glass to glass by 0.6 to 1.2 V, depending on the layer, so only the mean of many is a prediction. A state's shares are as the DFT code divides it among the atoms, and another division would give other shares.", "zero_of_the_shifts": "The blank only adds HfO₂ to HfO₂, which should shift nothing, yet its vacuum step lies 0.41 ± 0.05 V from that of the stack with no layer, for an unknown cause. So the zero of these shifts is unsure by about that much, and those from the blank were mostly more negative than the measured ones. This layer's mean shift is negative from the blank and positive from the stack with no layer, so the calculation doesn't show which way it moves a threshold.", "threshold_shift_of_all_cells_V": {"mean": -0.252, "standard_error": 0.07, "cells": 127, "mean_from_the_stack_with_no_layer": 0.148}, "r2SCAN": {"vacuum_step_hafnia_less_silica_eV": -0.668, "slab_gap_eV": 2.72, "highest_filled_state_shares": {"O": 0.95, "Si": 0.0, "Hf": 0.05, "Zr": 0.0, "Nb": 0.0}, "lowest_empty_state_shares": {"O": 0.31, "Si": 0.0, "Hf": 0.03, "Zr": 0.04, "Nb": 0.62}, "threshold_shift_V": -0.671, "largest_force_left_eV_per_angstrom": 0.493, "dopants": {"Nb": {"effective_coordination_number": 4.87, "oxygen_bond_angstrom": 1.937, "share_of_its_oxygens_on_Si": 0.07, "share_of_its_oxygens_on_Hf": 0.62}, "Zr": {"effective_coordination_number": 5.15, "oxygen_bond_angstrom": 2.082, "share_of_its_oxygens_on_Si": 0.24, "share_of_its_oxygens_on_Hf": 0.36}}, "Si_O_Si_bridges": 43, "oxygens_on_one_Si": 10, "O_O_bonds": 0}, "structure_from_the_learned_potentials": {"cell_angstrom": [10.5, 10.5, 31.0], "elements": "O O O O O O O O O O Si O O Si O Si O Si Si Si O O Si O Si Si O O O O O O O O O Si Si Si Si O O O O Si Si Si Si O O O O O O Si O Si Si Si O Si Si O O O Si O O O O O O O Hf O O Hf O O O Hf Hf O Hf O Hf Hf Hf Hf O Hf O O Hf O O O Hf Hf Hf O O O O O O O O O O O O Hf Hf O Hf Hf O O O Hf O O Hf O O O O O Hf O O O O O O Hf O O Hf O O O O Hf Zr O O O O O Zr O O O O Zr Nb O O O Zr O O O O O Nb Nb O Zr Nb O O Nb Zr O O O Nb O O O O", "tags": "000000101001100110010111001110000001011111110011010100101011101010111111111211222211112211212122112222211112221211221211111121212122122122112222111111111111111111111111111111111111111", "positions_angstrom": [[5.554, 1.892, 6.274], [6.562, 4.452, 5.766], [10.26, 9.547, 7.712], [0.335, 1.472, 8.831], [4.855, 10.169, 7.639], [3.696, 0.195, 5.298], [7.586, 2.056, 11.444], [0.95, 10.071, 5.385], [2.12, 1.115, 11.841], [6.982, 8.707, 7.74], [5.445, 3.518, 6.569], [1.321, 5.487, 14.858], [0.436, 1.543, 14.194], [2.313, 3.588, 6.202], [0.058, 5.784, 7.977], [3.493, 7.187, 9.788], [1.993, 4.284, 12.576], [0.138, 5.9, 6.363], [1.889, 1.726, 8.434], [2.602, 8.478, 12.424], [4.656, 7.613, 8.544], [2.02, 6.977, 9.112], [2.124, 6.852, 14.615], [8.3, 4.22, 9.777], [2.177, 0.62, 5.758], [10.296, 10.442, 9.04], [6.416, 3.922, 12.649], [0.808, 9.839, 10.139], [5.837, 1.596, 13.745], [8.821, 9.131, 5.681], [3.919, 3.954, 6.111], [5.776, 3.847, 8.159], [0.394, 7.495, 6.013], [2.238, 0.575, 7.367], [6.264, 9.827, 5.498], [5.852, 9.98, 11.499], [7.304, 8.705, 6.126], [3.493, 1.623, 11.035], [0.871, 5.825, 9.366], [7.444, 10.162, 11.811], [4.784, 0.733, 11.416], [6.12, 5.343, 10.27], [1.159, 9.359, 12.567], [2.756, 4.5, 11.162], [7.601, 5.665, 6.209], [6.919, 4.729, 8.963], [8.444, 0.718, 11.134], [3.26, 8.399, 10.935], [7.612, 5.646, 7.831], [1.64, 4.5, 9.953], [9.173, 5.46, 5.762], [9.912, 0.752, 11.862], [2.057, 3.175, 7.75], [10.387, 9.056, 6.169], [8.79, 0.216, 9.622], [5.102, 0.3, 6.155], [6.468, 5.37, 11.896], [5.566, 8.991, 8.505], [9.846, 3.913, 12.045], [0.86, 0.115, 11.56], [6.971, 2.449, 12.942], [7.103, 7.134, 5.672], [6.524, 4.546, 15.798], [1.957, 2.213, 5.336], [9.118, 4.952, 11.026], [1.336, 4.87, 5.852], [5.831, 9.382, 10.012], [8.045, 5.813, 11.918], [5.586, 6.313, 12.853], [10.198, 6.056, 10.466], [3.026, 1.43, 9.516], [5.538, 8.967, 12.67], [4.69, 0.003, 19.184], [7.061, 3.53, 18.709], [3.711, 3.247, 16.054], [1.407, 7.36, 24.169], [1.583, 2.525, 18.789], [8.306, 1.954, 22.048], [8.407, 5.994, 25.645], [10.158, 4.695, 25.274], [4.91, 2.111, 24.172], [4.91, 5.991, 25.641], [10.228, 5.91, 21.524], [4.787, 5.63, 17.538], [2.315, 1.832, 16.913], [5.348, 7.575, 20.245], [6.656, 9.944, 25.271], [6.66, 4.698, 25.272], [3.142, 0.989, 15.07], [6.699, 0.617, 21.68], [6.656, 8.471, 23.879], [1.332, 4.625, 21.168], [1.406, 2.109, 24.174], [8.872, 4.939, 20.395], [1.406, 8.8, 25.694], [8.405, 0.742, 25.649], [1.613, 10.311, 14.621], [8.927, 8.475, 20.247], [10.155, 9.945, 25.272], [3.158, 3.22, 23.888], [10.158, 3.221, 23.886], [8.404, 8.8, 25.691], [4.911, 3.551, 25.699], [1.127, 1.928, 21.77], [1.497, 7.194, 21.93], [3.532, 1.416, 20.291], [5.371, 2.135, 22.041], [4.904, 0.742, 25.644], [10.158, 8.471, 23.882], [3.157, 8.472, 23.882], [8.978, 1.662, 16.842], [8.407, 7.359, 24.167], [3.043, 5.799, 21.618], [9.913, 6.855, 16.309], [4.906, 7.359, 24.168], [3.158, 4.695, 25.274], [3.401, 9.296, 20.117], [1.408, 5.99, 25.642], [3.941, 0.712, 17.506], [5.466, 3.328, 20.327], [8.418, 9.952, 21.52], [9.142, 4.779, 17.612], [0.066, 8.669, 16.834], [8.97, 1.365, 19.546], [8.408, 3.552, 25.699], [8.837, 7.329, 21.957], [10.155, 5.942, 23.687], [6.711, 10.406, 18.075], [8.408, 2.108, 24.174], [4.661, 7.052, 22.015], [1.407, 3.549, 25.702], [3.15, 0.693, 23.688], [6.217, 1.449, 19.812], [3.157, 5.944, 23.688], [10.153, 0.693, 23.689], [1.694, 8.373, 20.095], [4.907, 8.799, 25.695], [6.654, 0.693, 23.688], [9.882, 0.878, 21.422], [0.266, 9.734, 20.48], [1.404, 0.74, 25.646], [6.659, 5.943, 23.684], [6.66, 3.222, 23.885], [3.156, 9.946, 25.272], [8.032, 5.771, 15.717], [0.939, 3.25, 16.189], [8.291, 2.231, 13.918], [4.401, 3.273, 18.671], [7.379, 6.612, 17.506], [8.917, 8.924, 17.992], [6.868, 8.621, 17.011], [7.326, 7.354, 19.784], [3.723, 3.99, 21.124], [1.681, 8.291, 18.076], [9.515, 4.604, 14.905], [5.198, 0.77, 15.476], [7.71, 5.396, 19.052], [6.015, 5.326, 20.117], [6.175, 2.072, 16.754], [9.96, 9.761, 15.102], [5.218, 7.797, 14.166], [3.769, 3.208, 11.167], [3.324, 9.231, 13.656], [3.3, 6.714, 19.765], [10.409, 7.131, 19.874], [7.428, 10.462, 15.432], [2.272, 2.729, 20.472], [5.154, 3.81, 16.971], [3.606, 6.859, 15.356], [3.37, 6.917, 17.576], [8.977, 0.911, 15.128], [3.634, 5.843, 10.734], [1.24, 0.147, 16.63], [7.664, 1.606, 18.264], [0.427, 3.656, 13.684], [7.037, 7.496, 15.151], [1.467, 8.215, 15.252], [5.056, 8.331, 18.259], [0.303, 4.967, 16.618], [1.775, 5.637, 17.54], [5.245, 9.247, 15.757], [5.866, 9.488, 20.762], [2.291, 6.996, 12.992]]}, "structure_after_r2SCAN": {"cell_angstrom": [10.5, 10.5, 31.0], "elements": "O O O O O O O O O O Si O O Si O Si O Si Si Si O O Si O Si Si O O O O O O O O O Si Si Si Si O O O O Si Si Si Si O O O O O O Si O Si Si Si O Si Si O O O Si O O O O O O O Hf O O Hf O O O Hf Hf O Hf O Hf Hf Hf Hf O Hf O O Hf O O O Hf Hf Hf O O O O O O O O O O O O Hf Hf O Hf Hf O O O Hf O O Hf O O O O O Hf O O O O O O Hf O O Hf O O O O Hf Zr O O O O O Zr O O O O Zr Nb O O O Zr O O O O O Nb Nb O Zr Nb O O Nb Zr O O O Nb O O O O", "tags": "000000101001100110010111001110000001011111110011010100101011101010111111111211222211112211212122112222211112221211221211111121212122122122112222111111111111111111111111111111111111111", "positions_angstrom": [[5.554, 1.892, 6.274], [6.562, 4.452, 5.766], [10.26, 9.547, 7.712], [0.335, 1.472, 8.831], [4.855, 10.169, 7.639], [3.696, 0.195, 5.298], [7.786, 1.966, 11.491], [0.95, 10.071, 5.385], [2.057, 1.164, 11.776], [6.982, 8.707, 7.74], [5.445, 3.518, 6.569], [1.804, 5.984, 14.892], [0.633, 1.867, 14.131], [2.313, 3.588, 6.202], [0.058, 5.784, 7.977], [3.498, 7.303, 9.771], [2.091, 4.668, 12.55], [0.138, 5.9, 6.363], [1.889, 1.726, 8.434], [3.172, 8.881, 12.42], [4.656, 7.613, 8.544], [2.026, 7.066, 9.101], [2.675, 7.293, 14.72], [8.316, 4.195, 9.745], [2.177, 0.62, 5.758], [10.296, 10.442, 9.04], [6.499, 3.902, 12.541], [0.824, 9.817, 10.113], [6.085, 1.603, 13.713], [8.821, 9.131, 5.681], [3.919, 3.954, 6.111], [5.776, 3.847, 8.159], [0.394, 7.495, 6.013], [2.238, 0.575, 7.367], [6.264, 9.827, 5.498], [5.801, 10.025, 11.45], [7.304, 8.705, 6.126], [3.465, 1.687, 11.027], [0.92, 5.884, 9.332], [7.365, 10.086, 11.935], [4.798, 0.825, 11.368], [6.181, 5.387, 10.281], [1.474, 9.29, 12.549], [2.831, 4.643, 11.121], [7.601, 5.665, 6.209], [6.919, 4.729, 8.963], [8.497, 0.537, 11.264], [3.345, 8.598, 10.794], [7.612, 5.646, 7.831], [1.74, 4.585, 9.898], [9.173, 5.46, 5.762], [9.93, 0.418, 12.059], [2.057, 3.175, 7.75], [10.387, 9.056, 6.169], [8.824, 0.126, 9.727], [5.102, 0.3, 6.155], [6.621, 5.38, 11.884], [5.566, 8.991, 8.505], [9.997, 3.893, 11.918], [0.925, -0.034, 11.585], [7.168, 2.502, 12.923], [7.103, 7.134, 5.672], [6.961, 4.94, 15.76], [1.957, 2.213, 5.336], [9.211, 4.925, 10.942], [1.336, 4.87, 5.852], [5.928, 9.496, 9.95], [8.193, 5.784, 11.879], [5.911, 6.356, 12.942], [10.246, 6.085, 10.426], [3.048, 1.482, 9.499], [5.223, 8.859, 12.406], [5.15, 0.491, 19.165], [7.538, 3.945, 18.586], [4.118, 3.658, 16.092], [1.971, 7.855, 24.105], [2.012, 2.995, 18.783], [8.863, 2.442, 21.962], [8.971, 6.49, 25.581], [10.721, 5.19, 25.21], [5.474, 2.606, 24.108], [5.474, 6.487, 25.577], [10.761, 6.386, 21.457], [5.295, 5.982, 17.587], [2.633, 2.26, 16.898], [5.873, 8.085, 20.213], [7.219, 10.439, 25.207], [7.224, 5.194, 25.208], [3.39, 1.495, 15.082], [7.264, 1.098, 21.621], [7.22, 8.967, 23.815], [1.867, 5.1, 21.116], [1.97, 2.605, 24.109], [9.417, 5.439, 20.262], [1.97, 9.295, 25.63], [8.969, 1.237, 25.584], [1.919, 10.728, 14.542], [9.432, 8.945, 20.194], [10.719, 10.441, 25.208], [3.722, 3.716, 23.823], [10.722, 3.717, 23.822], [8.968, 9.296, 25.627], [5.475, 4.047, 25.634], [1.66, 2.425, 21.732], [2.038, 7.663, 21.878], [4.004, 1.845, 20.27], [5.921, 2.612, 21.99], [5.468, 1.237, 25.58], [10.721, 8.966, 23.818], [3.721, 8.968, 23.818], [9.366, 2.059, 16.737], [8.971, 7.855, 24.102], [3.589, 6.255, 21.59], [10.411, 7.27, 16.264], [5.47, 7.855, 24.103], [3.722, 5.19, 25.21], [3.982, 9.686, 20.115], [1.972, 6.486, 25.578], [4.286, 1.073, 17.479], [5.988, 3.788, 20.289], [8.978, 10.426, 21.491], [9.584, 5.192, 17.471], [0.561, 9.082, 16.843], [9.414, 1.766, 19.455], [8.972, 4.048, 25.634], [9.367, 7.793, 21.898], [10.718, 6.438, 23.622], [7.125, 10.811, 18.034], [8.971, 2.604, 24.11], [5.228, 7.502, 21.964], [1.971, 4.044, 25.637], [3.714, 1.189, 23.623], [6.701, 1.897, 19.763], [3.721, 6.44, 23.623], [10.717, 1.188, 23.624], [2.21, 8.849, 20.071], [5.471, 9.295, 25.631], [7.218, 1.189, 23.623], [10.432, 1.352, 21.36], [0.803, 10.229, 20.396], [1.968, 1.236, 25.582], [7.223, 6.439, 23.62], [7.224, 3.717, 23.82], [3.72, 10.442, 25.208], [8.494, 6.134, 15.664], [1.327, 3.66, 16.069], [8.48, 2.472, 13.928], [4.877, 3.651, 18.671], [7.871, 7.065, 17.432], [9.402, 9.354, 17.971], [7.321, 9.052, 16.928], [7.842, 7.808, 19.725], [4.256, 4.452, 21.083], [2.202, 8.708, 18.067], [9.923, 5.036, 14.745], [5.372, 1.055, 15.501], [8.194, 5.843, 18.961], [6.566, 5.749, 20.066], [6.538, 2.396, 16.665], [10.397, 10.071, 15.078], [5.626, 7.886, 14.15], [3.728, 3.27, 11.205], [3.524, 10.07, 13.487], [3.831, 7.159, 19.763], [10.942, 7.629, 19.838], [7.909, 10.609, 15.519], [2.789, 3.22, 20.426], [5.615, 4.158, 16.945], [4.128, 7.209, 15.512], [3.91, 7.299, 17.662], [9.325, 1.19, 15.084], [3.706, 5.979, 10.721], [1.581, 0.571, 16.631], [8.104, 2.017, 18.191], [0.579, 3.887, 13.588], [7.436, 7.809, 15.037], [2.038, 8.678, 15.28], [5.546, 8.716, 18.181], [0.827, 5.427, 16.565], [2.232, 6.006, 17.59], [5.619, 9.562, 15.604], [6.421, 9.972, 20.693], [3.246, 7.454, 13.201]]}, "run_times": ["melt and quench of 2 cells with the learned potential PET-MAD, 64 runs (183 atoms): 2,606 to 5,944 s each on 4 vCPUs (AMD EPYC, Intel Xeon).", "r²SCAN relaxation, 127 runs (183 atoms): 111 to 763 s each on 16 vCPUs (AMD EPYC, Intel Xeon).", "HSE06 single point, 4 runs (183 atoms): 611 to 882 s each on 16 vCPUs (AMD EPYC, Intel Xeon)."]}